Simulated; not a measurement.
{"formula": "Ta4CrFe3", "space_group": "P4/mmm", "property": "relaxed structure and formation energy", "method": {"name": "r²SCAN", "program": "our DFT code", "known_error": "On magnetic metals in our tests, it missed measured formation enthalpies by 0.08 eV per atom and volumes by 2% on average. Its competing phases and elements may have used any of our builds. Put on one zero, their energies agreed within 0.13 meV per atom in nine of ten, but about one magnetic run in fifty ended in another state."}, "notes": ["A learned potential took the relaxation's first steps, and DFT finished it. No distortion of lower symmetry was looked for, except any that an order of spins or orbitals brings, so the crystal may be unstable against one.", "The values with spin–orbit coupling rest on a further run, with no atom moved and the spins started along c. All the others leave it out. In our tests on six compounds, our DFT code and VASP differed by 0.01 eV per atom on average in the coupling's effect on the formation energy.", "The hull is built from a list of measured and predicted phases of these elements, in the same method. Most of those were relaxed by a learned potential and then loosely by DFT, which in a few left the potential's cell as it was.", "In our tests the cohesive energies of 22 transition metals missed by 0.4 eV per atom on average, and a compound carries its elements' errors in proportion.", "The states at the Fermi level are averaged over about 0.1 eV.", "A label such as Ta1 counts that element's sites, in the structure's order.", "The formation energy is relative to bcc Ta, antiferromagnetic bcc Cr and ferromagnetic bcc Fe.", "Our list of phases has no other structure of this formula, so none was compared.", "r²SCAN puts the magnetic metals Cr, Fe and Co too low in energy beside many of their compounds, so one that has been made can seem unstable, most of all where that element is among its competing phases. In our tests, the formation energies of CoSb, Co₂P, Zr₂Co, HfCo₂, FeGe, FeSi and Cr₃Si lay about 0.1 to 0.2 eV per atom above measured ones, but those of Pt's alloys with Cr or Fe (CrPt₃, FePt, FePt₃ and Fe₃Pt) lay about as far below.", "r²SCAN can give a metal moments that are too large, or that the real one lacks, and can choose the wrong order."], "values": {"formation_energy_eV_per_atom": -0.022, "energy_above_hull_meV_per_atom": 51, "cohesive_energy_eV_per_atom": 6.19, "band_gap_eV": 0.0, "states_at_fermi_level_per_eV_per_atom": 0.58, "unenhanced_sommerfeld_coefficient_mJ_per_K2_per_mol_of_atoms": 1.37, "density_g_per_cm3": 13.58, "volume_Å3_per_atom": 14.42, "magnetic_order": "ferrimagnetic", "kind_of_order_is_decided_in_this_method": true, "net_moment_μB_per_formula_unit": 2.13, "formation_energy_with_spin_orbit_eV_per_atom": -0.036, "band_gap_with_spin_orbit_eV": 0.0, "states_at_fermi_level_with_spin_orbit_per_eV_per_atom": 0.61, "dimensions_of_bonding": 3, "is_polar": false, "nearest_neighbours_Å": {"Ta–Cr": 2.65, "Ta–Fe": 2.65}, "neighbours": {"Ta1": "4 Cr at 2.65 Å, 4 Fe at 2.66 Å and 6 Ta (4 at 3.06, 1 at 3.07 and 1 at 3.08 Å)", "Ta2": "8 Fe (4 at 2.65 and 4 at 2.66 Å) and 6 Ta (4 at 3.06 and 2 at 3.08 Å)", "Cr": "8 Ta at 2.65 Å, 4 Cr at 3.06 Å and 2 Fe at 3.09 Å", "Fe1": "8 Ta at 2.66 Å and 6 Fe (4 at 3.06 and 2 at 3.07 Å)", "Fe2": "8 Ta (4 at 2.65 and 4 at 2.66 Å), 5 Fe (4 at 3.06 and 1 at 3.07 Å) and 1 Cr at 3.09 Å"}, "lowest_mixture_of_other_formulas": [{"formula": "Ta7Fe6", "space_group": "R-3m", "share_of_atoms": 0.812, "formation_energy_eV_per_atom": -0.089, "structure_is_from": "the Materials Project"}, {"formula": "Cr", "share_of_atoms": 0.125}, {"formula": "Ta", "space_group": "P-42_1m", "share_of_atoms": 0.062, "formation_energy_eV_per_atom": -0.01, "lies_below_the_elements_reference": true, "structure_is_from": "the Materials Project"}], "energy_above_that_mixture_meV_per_atom": 51}, "structure": {"cell": {"a": 3.062, "c": 12.306}, "sites": [["Ta", "2g", 0, 0, 0.1248], ["Ta", "2g", 0, 0, 0.3748], ["Cr", "1c", 0.5, 0.5, 0], ["Fe", "1d", 0.5, 0.5, 0.5], ["Fe", "2h", 0.5, 0.5, 0.2509]], "relaxed_in": "r²SCAN", "before_relaxation": {"source": "a calculated one from the Alexandria database", "space_group": "P4/mmm", "cell": {"a": 3.071, "c": 12.27}, "sites": [["Ta", "2g", 0, 0, 0.1242], ["Ta", "2g", 0, 0, 0.3751], ["Cr", "1c", 0.5, 0.5, 0], ["Fe", "1d", 0.5, 0.5, 0.5], ["Fe", "2h", 0.5, 0.5, 0.2518]]}}, "run_times": {"relaxation_and_ground_state": ["The learned potential PET-OMat, first guess at the structure, which DFT may not use (8 atoms): 11 s on 4 vCPUs (AMD EPYC).", "Our DFT code, r²SCAN single point, 4 runs (spin-polarised): from 69 s (8 atoms, 256 k-points, light settings) to 3.4 min (8 atoms, 72 k-points) on 4 vCPUs (Intel Xeon), summing to 7.9 min.", "Our DFT code, r²SCAN relaxation, 6 runs (spin-polarised): from 9 s (8 atoms, 768 k-points, 4 steps) to 1.8 min (16 atoms, 384 k-points, 4 steps) on 16 vCPUs, summing to 3.2 min.", "Our DFT code, r²SCAN single point, 20 runs: from 8 s (8 atoms, 256 k-points, light settings) to 90 s (16 atoms, 128 k-points, spin-polarised, light settings) on 4 vCPUs (Intel Xeon), summing to 12 min.", "Our DFT code, r²SCAN single point (16 atoms, 384 k-points, spin-polarised): 78 s on 16 vCPUs (Intel Xeon).", "Our DFT code, r²SCAN single point with band energies (8 atoms, 768 k-points, bands at 196 k-points, spin-polarised): 25 s on 16 vCPUs (Intel Xeon).", "Our DFT code, r²SCAN single point with density of states (8 atoms, 200 k-points, 1,600-point k-mesh for the density of states, spin-polarised): 7 s on 16 vCPUs (AMD EPYC).", "Our DFT code, r²SCAN+SOC single point with density of states (8 atoms, 200 k-points, 1,600-point k-mesh for the density of states): 41 s on 16 vCPUs (Intel Xeon).", "Together these used 2.9 vCPU-hours."]}}